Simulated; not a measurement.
{"formula": "AgAlSiSe4", "space_group": "I-4", "property": "point defect", "of": {"defect": "V on Al's site"}, "method": {"name": "HSE06 supercell at one k-point, with the atoms held where r²SCAN+rVV10 left them after a search in PBEsol, and corrected for its size", "program": "VASP 6.6.1, with our DFT code for the band gap and the permittivities, and pydefect 0.10.1 for the correction", "known_error": "Twelve levels of V to Ni in five semiconductors, none an oxide or halide, lay 0.2 eV too near the valence band on average and up to 0.75."}, "notes": ["Charges from +2 to −4 were calculated, in a supercell of 56 atoms whose images lie 11.5 Å apart. There, at one mean-value k-point, away from Γ, VASP relaxed 32 defect structures with PBEsol, and then, with r²SCAN+rVV10, the best at each charge that the defect held. A relaxation stops, often at its first step in the second functional, once it is predicted to gain under 4 meV more in the first or 8 meV in the second, and that gain is counted. One that runs out of steps may have up to 50 meV left. The size correction (after Kumagai and Oba) uses a static permittivity of 8.5 to 8.7 by axis.", "VASP then ran HSE06 on five of the defect's structures and on the perfect cell, with the atoms held. Those are the states that were stable in r²SCAN or might become so, with any other spin that lay lowest in PBEsol but that neither of the two could hold, and the hybrid hasn't tested any other charge. The valence-band top is the perfect cell's highest level, moved by r²SCAN's step from its k-point to the true top, and the gap of 2.9 eV is HSE06's by our DFT code.", "Where V has a partly filled d or f shell, its levels are less sure, since its structures and spins come from semilocal functionals, and a hybrid too can misplace such a shell.", "Only the nearest neighbours are listed, so longer bonds may be left out.", "The remaining notes are on the crystal's structure and ground state.", "r²SCAN+rVV10 puts Cu's and Ag's filled d levels too high, so such a compound's gap is typically 0.6 to 1.1 eV too narrow, and can close."], "caution": "Some of these results are doubtful; see the notes after them.", "structure": {"cell": {"a": 5.766, "c": 10.184}, "sites": [["Ag", "2a", 0, 0, 0], ["Al", "2c", 0, 0.5, 0.25], ["Si", "2b", 0, 0, 0.5], ["Se", "8g", 0.2166, 0.2304, 0.6354]], "relaxed_in": "r²SCAN+rVV10", "starting_structure": "a guess, made by putting other elements into a structure that a learned potential had relaxed, and scaling its cell"}, "values": {"host_band_gap_eV": 2.94, "stable_charges": [1, 0, -1], "transition_levels": [{"charges": "+1/0", "above_valence_band_eV": 0.1, "below_conduction_band_eV": 2.84}, {"charges": "0/-1", "above_valence_band_eV": 1.68, "below_conduction_band_eV": 1.26}]}, "ground_state": {"method": "r²SCAN+rVV10", "program": "our DFT code", "energy_above_hull_meV_per_atom": 0, "magnetic_order": "none"}, "notes_on_the_results": {"notes": ["As the Fermi level rises through the gap, the defect's charge goes from +1 to 0, then −1. (+1/0) lies 0.10 eV above the valence-band top and 2.84 eV below the conduction-band bottom. (0/−1) lies 1.68 eV above the valence-band top and 1.26 eV below the conduction-band bottom.", "Counting from the valence-band top, the study from r²SCAN+rVV10's energies, in the same gap, has (+1/0) at 0.54 eV; (0/−1) at 1.87 eV.", "At a charge of +1, with one unpaired electron and 73% of the atoms' spin on one V, it has 4 Se at 2.37 Å, where Al had 4 Se at 2.41 Å. At a charge of 0, with two unpaired electrons and 91% of the atoms' spin on one V, it has 4 Se at 2.45 Å, where Al had 4 Se at 2.41 Å. At a charge of −1, with three unpaired electrons and 94% of the atoms' spin on one V, it has 4 Se at 2.53 Å, where Al had 4 Se at 2.41 Å, and lies 0.3 Å off the site.", "The level (+1/0) lies so near the valence-band top that the charge +1 may not be stable. HSE06 often makes so wide a gap too narrow, by a few tenths of an eV or, in the widest, by over 2 eV, so levels may lie further from one edge or both than is given, and one just inside the true gap may be missed."]}, "run_times": {"this_property": ["Our DFT code, r²SCAN single point, 2 runs (7 atoms): 13 s (245 k-points) and 14 s (4×4×4 k-mesh) on 4 vCPUs (AMD EPYC).", "Our DFT code, r²SCAN single point with band energies, 2 runs (7 atoms, 4×4×4 k-mesh): 12 s (bands at 19 k-points) and 20 s (bands at 63 k-points) on 4 vCPUs (AMD EPYC).", "Our DFT code, HSE06 single point with band energies (7 atoms, 4×4×4 k-mesh, bands at 4 k-points): 25 s on 16 vCPUs (AMD EPYC).", "Our DFT code, r²SCAN single point with band energies (7 atoms, 5×5×5 k-mesh, bands at 4 k-points): 6 s on 4 vCPUs (AMD EPYC).", "Our DFT code, r²SCAN DFPT Γ-point phonons, permittivity and Born charges with their ground state (7 atoms, 5×5×5 k-mesh, further k-points of its own for the field's response): 29 s on 16 vCPUs (Intel Xeon).", "pydefect, finite-size charge corrections, 38 runs: 1 to 4 s each on 4 vCPUs, summing to 84 s.", "Its runs, timed or not, include those on the perfect crystal, and the semilocal search for the defect's structures."]}}